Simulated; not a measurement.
{"formula": "YNiGe3", "space_group": "Cmmm", "property": "surface energy and work function", "of": {"face": "(1 3 1)", "termination": "NiGe3, with 2 Y at 0.44 Å beneath it as cut"}, "method": {"name": "r²SCAN on a slab", "program": "dft", "known_error": "In our r²SCAN tests, work functions were 0.2 eV too low on average and up to 0.7 (37 faces of 16 crystals), and five elements' mean surface energies within 21% of measurement; compounds' are untested."}, "notes": ["The slab has no spin, so any moment that Ni would take up at the face is left out.", "The surface stress is rough: in our test on one face of a metal, it went from 0.8 to 1.9 N/m with the mesh and the thickness.", "The cut breaks 15.0 Y–Ge (3.06 to 3.21 Å), 6.0 Ni–Ge (2.33 Å), 6.0 Y–Ni (3.15 Å) and 1.5 Ge–Ge (2.50 Å) bonds per nm², for the two new faces together.", "The slab is bare and stoichiometric. A learned potential (PET-OMat) chose its cut and starting positions, from which r²SCAN relaxed it. A reconstruction may have been missed, and no other thickness was tried."], "structure": {"cell": {"a": 4.073, "b": 21.48, "c": 4.082}, "sites": [["Y", "4i", 0, 0.1685, 0], ["Ni", "4j", 0, 0.39, 0.5], ["Ge", "4i", 0, 0.4428, 0], ["Ge", "4j", 0, 0.0574, 0.5], ["Ge", "4j", 0, 0.2837, 0.5]], "relaxed_in": "r²SCAN", "starting_structure": "a calculated one from the Materials Project", "slab": {"atoms": 40, "thickness_A": 10.7, "surface_cell": {"a": 5.77, "b": 11.67, "gamma": 97.1}}}, "values": {"surface_energy_J_per_m2": 1.07, "work_function_eV": 4.05, "tensile_surface_stress_averaged_over_directions_N_per_m": 0.1, "outer_atoms_move_out_from_slab_middle_A": {"Ge": {"least": -0.34, "greatest": -0.05}, "Ni": -0.36}}, "ground_state": {"method": "r²SCAN", "program": "dft", "energy_above_hull_meV_per_atom": 0, "magnetic_order": "none"}, "run_times": {"this_property": ["The learned potential PET-OMat, first guess at the structure, which DFT may not use (10 atoms): 7 s on 4 vCPUs (Intel Xeon).", "The learned potential PET-OMat, screening and relaxations of candidate slabs, 3 runs (at most 112 atoms): from 26 s (1 face) to 2.9 min (14 faces) on 16 vCPUs, summing to 4.2 min.", "r²SCAN relaxation in a fixed cell, 4 runs (cell with vacuum): from 17 s (10 atoms, 81 k-points, 7 steps) to 2.9 min (30 atoms, 36 k-points, 11 steps) on 16 vCPUs (AMD EPYC), summing to 5.5 min.", "r²SCAN single point, 6 runs: from 21 s (10 atoms, 1,120 k-points) to 75 s (40 atoms, 50 k-points, cell with vacuum) on 16 vCPUs (AMD EPYC), summing to 5.1 min.", "r²SCAN single point (10 atoms, 196 k-points, cell with vacuum): 49 s on 4 vCPUs (AMD EPYC).", "Together these used 4.0 vCPU-hours.", "These runs were for 4 cuts of its faces together."]}}